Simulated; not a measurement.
{"formula": "Hf4Ir3Zn", "space_group": "I4/mmm", "property": "plasma frequency and Fermi velocity", "method": {"name": "r²SCAN", "program": "The DFT code and BoltzTraP2 26.3.1", "known_error": "In our tests on 28 metals, its plasma frequencies missed the measured ones by 13% in the median and were mostly too high, most of all in the magnets Fe and FeSn, at 1.7 and 2.6 times the measured."}, "notes": ["BoltzTraP2 interpolated the bands from 338 irreducible k-points. The sums over the Fermi surface are at 300 K, without spin–orbit coupling. The plasma frequency is Drude's, unscreened. All electrons are taken to have one mean free path λ, which isn't calculated. Correlations that make electrons heavier are left out."], "structure": {"cell": {"a": 4.639, "c": 13.271}, "sites": [["Hf", "8g", 0, 0.5, 0.1252], ["Ir", "2a", 0, 0, 0], ["Ir", "4e", 0, 0, 0.2748], ["Zn", "2b", 0, 0, 0.5]], "relaxed_in": "r²SCAN", "starting_structure": "a calculated one from the Alexandria database"}, "values": {"plasma_frequency_eV": 3.72, "rms_fermi_velocity_1e5_m_per_s": 4.66, "resistivity_times_mean_free_path_1e-16_ohm_m2": 17.5, "lowest_plasma_frequency_eV": 3.53, "highest_plasma_frequency_eV": 4.07, "resistivity_times_mean_free_path_along_best_axis_1e-16_ohm_m2": 14.1, "resistivity_times_mean_free_path_along_worst_axis_1e-16_ohm_m2": 20.0}, "ground_state": {"method": "r²SCAN", "program": "dft", "energy_above_hull_meV_per_atom": 64, "magnetic_order": "none"}, "notes_on_the_results": {"notes": ["The plasma frequency is 3.53 eV in the ab plane and 4.07 along c, with a root mean square of 3.72. On their own k-mesh, these sums have 0.44 states per eV and atom at the Fermi level.", "The resistivity times λ is 20.0 × 10⁻¹⁶ Ω m² in the ab plane and 14.1 along c, with a harmonic mean of 17.5."]}, "run_times": {"this_property": ["r²SCAN single point with band energies, 2 runs (8 atoms, 288 k-points): 16 s (bands at 60 k-points) and 24 s (bands at 153 k-points) on 4 vCPUs (Intel Xeon).", "r²SCAN single point with band energies, 3 runs (8 atoms, 288 k-points): from 8 s (bands at 338 k-points) to 13 s (bands at 320 k-points) on 16 vCPUs (AMD EPYC), summing to 32 s.", "BoltzTraP2, band interpolation and Boltzmann transport, 3 runs (8 atoms): from 4 s (5 bands, 153 irreducible k-points) to 6 s (4 bands, 60 irreducible k-points) on 4 vCPUs, summing to 14 s.", "Together these used 12 vCPU-minutes."]}}